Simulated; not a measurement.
{"formula": "CaSiN2", "space_group": "Pbca", "property": "point defect", "of": {"defect": "La on Ca's site", "site": ["Ca", "8c", 0.1521, 0.2257, 0.1875]}, "method": {"name": "r²SCAN supercell at one k-point, searched from several starting structures in PBEsol, corrected for its size, and set against HSE06's band edges", "program": "VASP 6.6.1, with our DFT code for the band edges and the permittivity, and pydefect 0.10.1 for the correction", "known_error": "Twenty donors' levels were 0.15 eV from measured ones on average, but the seven deeper than 0.1 eV were 0.4 off and the worst 1.4; formation energies were 0.5 eV off for Schottky and Frenkel pairs, nearly all in halides, and a like calculation of neutral oxygen vacancies was 0.8 eV off."}, "notes": ["Charges from +1 to −1 were calculated, in a supercell of 128 atoms whose images lie 10.2 Å apart. There, at one mean-value k-point, away from Γ, VASP relaxed twelve defect structures with PBEsol, and then, with r²SCAN, the best at each charge that the defect held. A relaxation stops, often at its first step in the second functional, once it is predicted to gain under 4 meV more in the first or 8 meV in the second, and that gain is counted. One that runs out of steps may have up to 50 meV left. The size correction (after Kumagai and Oba) uses a static permittivity of 10.9 to 17.4 by axis. Of two sites it is on the one that is lowest at a charge of +1, by 0.20 eV in PBEsol. Its other charges were started only there, and on another site its levels may differ.", "Where La has a partly filled d or f shell, its levels are less sure, since r²SCAN misplaces such a shell.", "The remaining notes are on the crystal's structure and ground state.", "A real form can lie above another if it is made at high pressure or temperature. DFT can also misrank two forms, as r²SCAN puts rutile above anatase, and hcp Co above bcc.", "The gap in r²SCAN is typically 20 to 30% too narrow, by our tests."], "caution": "Some of these results are doubtful; see the notes after them.", "values": {"host_band_gap_eV": 4.75, "stable_charges": [1, 0], "further_charges_may_be_stable": true, "transition_levels": [{"charges": "+1/0", "above_valence_band_eV": null, "below_conduction_band_eV": null}], "formation_energy_with_fermi_level_at_valence_band_top_eV": {"+1": -2.13, "0": null, "-1": 6.38}, "formation_energy_with_fermi_level_in_mid_gap_eV": 0.24, "growth_for_these_energies": {"favours_the_defect": "most", "chemical_potentials_from_elements_at_0_K_eV": {"La": -1.15, "Ca": -0.85}, "in_equilibrium_with": ["solid La₃Si₅ (structure by analogy)", "solid La₃Si₆N₁₁ from the Materials Project", "solid La₅Si₃N₉ from the Materials Project"]}, "unpaired_electrons": {"+1": 0, "0": 1}}, "structure": {"cell": {"a": 5.121, "b": 10.196, "c": 14.788}, "sites": [["Ca", "8c", 0.1521, 0.2257, 0.1875], ["Ca", "8c", 0.241, 0.509, 0.5651], ["Si", "8c", 0.1837, 0.23, 0.4373], ["Si", "8c", 0.2272, 0.5163, 0.812], ["N", "8c", 0.0949, 0.5232, 0.2156], ["N", "8c", 0.1486, 0.7231, 0.0354], ["N", "8c", 0.1953, 0.5732, 0.4091], ["N", "8c", 0.2234, 0.1799, 0.8382]], "relaxed_in": "r²SCAN", "starting_structure": "a measured one from the Crystallography Open Database"}, "ground_state": {"method": "r²SCAN", "program": "our DFT code", "energy_above_hull_meV_per_atom": 14, "magnetic_order": "none"}, "notes_on_the_results": {"notes": ["Aligned by the mean electrostatic potential, HSE06's valence-band top lies 0.59 eV below r²SCAN's, and its conduction-band bottom 0.15 eV above r²SCAN's, whose gap is 4.01 eV with the supercell's settings. Unless it is said below, a deep level stays put while those edges move, so its depth changes by that edge's shift.", "It isn't known whether the defect can turn negative.", "At a charge of +1, it has 8 N at 2.51 to 2.94 Å, where Ca had 7 N at 2.43 to 3.10 Å. At a charge of 0 the defect has the localised electron. 63% of its orbital is on one La, with 15% on one Ca nearby. The La's 8 bonds to N, of 2.51 to 2.94 Å, change by between −0.05 and +0.11 Å.", "The following capture's numbers are only for information, and aren't settled, since the energy of one of its two charges isn't. At a charge of 0 the defect can capture a hole from the valence-band top, which frees 3.72 eV. The atoms then move, by 1.7 amu^½ Å in mass-weighted distance, and give 0.61 eV to phonons, so the emission peaks at 3.11 eV. Of that relaxation, 0.24 eV is the correction for the cell's size, mostly for the ions' polarisation beyond it. The motion and its forces are only those within the cell. By the forces that set off that motion, the phonons' mean energy is 69 meV, and so the Huang–Rhys factor is 8.8. That makes the band 0.48 eV wide at half its height in the cold, and 0.52 eV at 300 K. The two states' parabolas cross 4.0 eV up, which is the classical barrier to capture without light. Any error in HSE06's gap passes into these energies.", "At a charge of 0 the electron settles on La, whose empty 4f levels r²SCAN puts too low, so that charge's energy and levels aren't settled.", "These numbers aren't settled, and are only for information. With the Fermi level at the valence-band top, the formation energy came out at 1.58 eV at a charge of 0. A localised carrier's energy is from an orbital of the distorted cell without it, and moves with its band edge from r²SCAN to HSE06. Counted from the valence-band top, the runs put the level (+1/0) at 3.72 eV.", "N₂ is taken as no richer than at 1000 K and 1 bar, and all else is at 0 K. With the Fermi level less than 2.13 eV above the valence-band top its energy is below zero, so it would form until it had pushed the Fermi level back.", "Only the nearest neighbours are listed, so longer bonds may be left out. HSE06 often makes so wide a gap too narrow, by a few tenths of an eV or, in the widest, by over 2 eV, so levels may lie further from one edge or both than is given, and one just inside the true gap may be missed. The edges' error also passes into the formation energies of charged states, and of those with a shallow or localised carrier.", "The remaining notes are on the crystal's structure and ground state.", "The crystal lies 14 meV per atom above another structure of this formula, one from our own calculations in space group P2_12_12_1."]}, "run_times": {"this_property": ["Our DFT code, r²SCAN single point (64 atoms, 16 k-points): 15 s on 16 vCPUs (AMD EPYC).", "Our DFT code, HSE06 single point with band energies (64 atoms, 8 k-points, bands at 1 k-point): 3.4 min on 32 vCPUs (AMD EPYC).", "Our DFT code, r²SCAN single point with band energies (64 atoms, 30 k-points, bands at 4 k-points): 25 s on 16 vCPUs (AMD EPYC).", "Our DFT code, r²SCAN DFPT Γ-point phonons, permittivity and Born charges with their ground state (64 atoms, 16 k-points, further k-points of its own for the field's response): 5.7 min on 16 vCPUs (AMD EPYC).", "pydefect, finite-size charge corrections, 17 runs: 2 to 9 s each on 4 vCPUs (AMD EPYC), summing to 75 s.", "Its runs, timed or not, include those on the perfect crystal, and any on an element, but not those behind its hull of competing phases."]}}